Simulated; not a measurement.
{"formula": "Cs3Hg2F9", "space_group": "P-3m1", "property": "band gap and magnetic moments under pressure", "method": {"name": "r²SCAN, from cells of slightly less and more volume with the shape and atoms relaxed, at 0 K", "program": "dft", "known_error": "In our tests of r²SCAN on nine mostly stiff crystals without moments, the gap's dE/d ln V was on average 1.0 eV from the measured one and its dE/dP 7 meV per GPa, though a soft crystal's error per GPa can be many times that, and those tests say nothing of a magnet's slopes."}, "notes": ["The slopes leave out spin–orbit coupling, which can change them.", "The remaining notes are on the crystal's structure and ground state.", "r²SCAN can choose the wrong magnetic order, or give one to a crystal that really has none."], "caution": "Some of these results are doubtful; see the notes after them.", "values": {"gap_slope_with_pressure_meV_per_GPa": -6.4, "gap_slope_with_log_volume_eV": 0.15, "least_direct_gap_slope_with_log_volume_eV": 0.15, "log_moment_slope_with_log_volume": 0.35, "hydrostatic_bulk_modulus_GPa": 23.3}, "structure": {"cell": {"a": 6.381, "c": 8.063}, "sites": [["Cs", "1a", 0, 0, 0], ["Cs", "2d", "1/3", "2/3", 0.3657], ["Hg", "2d", "1/3", "2/3", 0.8455], ["F", "3e", 0.5, 0, 0], ["F", "6i", 0.1747, 0.8253, 0.6976]], "relaxed_in": "r²SCAN", "starting_structure": "a calculated one from the Alexandria database"}, "ground_state": {"method": "r²SCAN", "program": "dft", "energy_above_hull_meV_per_atom": 34, "band_gap_eV": 0.2, "band_gap_with_spin_orbit_eV": 0.19, "magnetic_order": "antiferromagnetic"}, "notes_on_the_results": {"notes": ["With 1% less and more volume (steps of 0.01 in ln V), and the shape and atoms relaxed, in the same magnetic order, the pressure changes by +0.24 and −0.23 GPa, which is a bulk modulus of 23.3 GPa. Each 1% of volume changes a by 0.30% and c by 0.40%.", "The r²SCAN gap changes by −2 meV when squeezed and by +1 meV when stretched, so dE/d ln V is 0.15 eV and dE/dP is −6.4 meV per GPa.", "The gap stays direct, so the least direct gap has nearly the same slope.", "The integral of the spin density's size, which is 0.12 μB per atom, changes by −0.35% when squeezed and by +0.35% when stretched, so d ln m/d ln V is 0.35.", "A slope of under 1 eV in the volume is within the method's error, so even its sign is unsure.", "The remaining notes are on the crystal's structure and ground state.", "In its magnetic order, a distortion strains the crystal by up to 1.4% and shifts atoms by up to 0.02 Å, which is averaged out in the structure that is given.", "In r²SCAN, a gap as narrow as this crystal's is often half the real one, or less."]}, "run_times": {"this_property": ["r²SCAN relaxation in a fixed cell, 7 runs (28 atoms, 72 k-points, spin-polarised): from 44 s (1 step) to 7.6 min (5 steps) on 16 vCPUs (Intel Xeon), summing to 18 min.", "r²SCAN single point with band energies, 3 runs (28 atoms, 72 k-points, bands at 101 k-points, spin-polarised): 89 s to 2.0 min each on 16 vCPUs (Intel Xeon), summing to 5.2 min.", "Together these used 6.2 vCPU-hours."]}}